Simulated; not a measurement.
{"formula": "SrLa5Se8", "space_group": "I-4", "property": "plasma frequency and Fermi velocity", "method": {"name": "r²SCAN+rVV10", "program": "The DFT code and BoltzTraP2 26.3.1", "known_error": "In our tests on 28 metals, its plasma frequencies missed the measured ones by 13% in the median and were mostly too high, most of all in the magnets Fe and FeSn, at 1.7 and 2.6 times the measured."}, "notes": ["BoltzTraP2 interpolated the bands from 75 irreducible k-points. The sums over the Fermi surface are at 300 K, without spin–orbit coupling. The plasma frequency is Drude's, unscreened. All electrons are taken to have one mean free path λ, which isn't calculated. Correlations that make electrons heavier are left out."], "structure": {"cell": {"a": 9.095, "c": 9.073}, "sites": [["Sr", "2a", 0, 0, 0], ["La", "2c", 0, 0.5, 0.25], ["La", "8g", 0.1274, 0.2499, 0.6285], ["Se", "8g", 0.0741, 0.3273, 0.9507], ["Se", "8g", 0.0756, 0.1768, 0.3055]], "relaxed_in": "r²SCAN+rVV10", "starting_structure": "a calculated one from the Alexandria database"}, "values": {"plasma_frequency_eV": 1.41, "rms_fermi_velocity_1e5_m_per_s": 1.76, "resistivity_times_mean_free_path_1e-16_ohm_m2": 45.6, "lowest_plasma_frequency_eV": 1.35, "highest_plasma_frequency_eV": 1.51, "resistivity_times_mean_free_path_along_best_axis_1e-16_ohm_m2": 41.9, "resistivity_times_mean_free_path_along_worst_axis_1e-16_ohm_m2": 47.8}, "ground_state": {"method": "r²SCAN+rVV10", "program": "dft", "energy_above_hull_meV_per_atom": 5, "magnetic_order": "none"}, "notes_on_the_results": {"notes": ["The plasma frequency is 1.35 eV in the ab plane and 1.51 along c, with a root mean square of 1.41. On their own k-mesh, these sums have 0.65 states per eV and atom at the Fermi level.", "The resistivity times λ is 47.8 × 10⁻¹⁶ Ω m² in the ab plane and 41.9 along c, with a harmonic mean of 45.6.", "The remaining notes are on the crystal's structure and ground state.", "The ground state's Fermi level lies about 0.4 eV above a gap of about 2.1 eV, with 1 electron between them for every 14 atoms."]}, "run_times": {"this_property": ["r²SCAN+rVV10 single point with band energies, 3 runs (14 atoms, 108 k-points): from 13 s (bands at 32 k-points) to 87 s (bands at 320 k-points) on 16 vCPUs (AMD EPYC), summing to 2.1 min.", "BoltzTraP2, band interpolation and Boltzmann transport, 2 runs (14 atoms, 5 bands): 4 s (32 irreducible k-points) and 4 s (75 irreducible k-points) on 4 vCPUs (AMD EPYC).", "Together these used 34 vCPU-minutes."]}}